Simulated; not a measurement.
{"formula": "LuMn6Sn6", "space_group": "P6/mmm", "property": "Mössbauer parameters", "of": {"nucleus": "119Sn"}, "method": {"name": "r²SCAN", "program": "dft", "known_error": "In our tests its isomer shifts missed 27 measured ones by 0.12 mm/s on average, and its splittings were typically a quarter off, and too large for tin(II)."}, "notes": ["The parameters are for atoms at rest. Velocities are for the γ ray of 23.87 keV. The splitting has the sign of eQVzz, for the excited level's tabulated quadrupole moment Q of −132 mb (Stone, IAEA, INDC(NDS)-0833, 2021). A site's number counts its element's sites in the structure's order.", "The hyperfine field rests on the calculated magnetic order, leaves out its orbital and dipolar parts, and isn't given as a value. At Sb in Pd₂MnSb it was 15% too large (Phys. Rev. C 13, OSTI 7362589).", "The isomer shift is against CaSnO₃ or SnO₂, from the density at the nucleus by a straight line that is fitted to the measured shifts of 27 sites. How well it ranks similar crystals hasn't been tested.", "Spin–orbit coupling is left out, which can move the gradients at and beside Lu and Sn. In our tests it moved some heavy elements' by next to nothing, and Bi's in Bi₂Se₃ by over half.", "The gradients are those of the magnetic state, whose order, uneven filling of the orbitals or slight distortion can give a site a gradient or an asymmetry that the structure's symmetry forbids.", "Where the asymmetry is near 1, the signs and Vzz's axis say little.", "The remaining notes are on the crystal's structure and ground state.", "r²SCAN puts grey tin, the reference for Sn, about 0.1 eV per atom too far below white tin, the metal (against the real difference in Mehl et al., arXiv:2010.07168). So a metal's formation energy can be about 0.1 eV too high for each Sn atom, as our fit to measured intermetallics also finds, with a wide scatter. That changes its energy above the hull only where elemental Sn is a competing phase.", "r²SCAN can give a metal moments that are too large, or that the real one lacks, and can choose the wrong order.", "r²SCAN's large moments on Mn made several metals' volumes over 5% too large in our tests."], "caution": "The crystal's structure or ground state is in some doubt; see the notes after the results.", "values": {"sites": {"Sn1": {"isomer_shift_mm_per_s": 1.72, "quadrupole_splitting_mm_per_s": 1.06, "Vzz_1e21_V_per_m2": -12.8, "asymmetry": 0.02, "Vzz_axis": "along c", "contact_hyperfine_field_T": null}, "Sn2": {"isomer_shift_mm_per_s": 2.04, "quadrupole_splitting_mm_per_s": 1.62, "Vzz_1e21_V_per_m2": -19.5, "asymmetry": 0.1, "Vzz_axis": "along c", "contact_hyperfine_field_T": null}, "Sn3": {"isomer_shift_mm_per_s": 1.92, "quadrupole_splitting_mm_per_s": 0.19, "Vzz_1e21_V_per_m2": -2.07, "asymmetry": 0.85, "Vzz_axis": "at 86° to its shortest bond (to Mn)", "contact_hyperfine_field_T": null}}, "mean_isomer_shift_mm_per_s": 1.89}, "structure": {"cell": {"a": 5.612, "c": 9.073}, "sites": [["Lu", "1a", 0, 0, 0], ["Mn", "6i", 0.5, 0, 0.2467], ["Sn", "2c", "1/3", "2/3", 0], ["Sn", "2d", "1/3", "2/3", 0.5], ["Sn", "2e", 0, 0, 0.3365]], "relaxed_in": "r²SCAN", "starting_structure": "a calculated one from the Materials Project"}, "ground_state": {"method": "r²SCAN", "program": "dft", "energy_above_hull_meV_per_atom": 1, "magnetic_order": "antiferromagnetic"}, "notes_on_the_results": {"notes": ["At Sn1 the calculation gives a contact hyperfine field of size 2.8 T.", "At Sn2 the calculation gives a contact hyperfine field of size 11.2 T.", "At Sn3 the calculation gives a contact hyperfine field of size 13.7 T.", "By Löwdin's projections, Sn1's valence shell holds 1.41 s and 3.24 p electrons, of which the p orbital along the axis of Vzz holds 1.20 electrons, and the two across it 1.02 each on average; Sn2's valence shell holds 1.55 s and 2.91 p electrons, of which the p orbital along the axis of Vzz holds 1.18 electrons, and the two across it 0.87 each on average; Sn3's valence shell holds 1.50 s and 3.04 p electrons, of which the p orbital along the axis of Vzz holds 0.99 electrons, and the two across it 1.02 each on average. These counts move charge from anions to cations, so they compare only between sites with like neighbours, and to about 0.03 electron. In our tests such counts followed large changes of a gradient, but not always those of about 10%. In a few test crystals an s electron was worth about +3.6 mm/s of shift, and a p electron −0.4.", "The remaining notes are on the crystal's structure and ground state.", "In its magnetic order, a distortion strains the crystal by up to 0.6% and shifts atoms by up to 0.03 Å, which is averaged out in the structure that is given."]}, "run_times": {"this_property": ["r²SCAN single point with electric field gradients, 2 runs (26 atoms, spin-polarised): 1.9 min (120 k-points) and 3.5 min (243 k-points) on 16 vCPUs (AMD EPYC).", "r²SCAN single point (26 atoms, 300 k-points, spin-polarised): 7.0 min on 16 vCPUs (AMD EPYC).", "Together these used 3.3 vCPU-hours."]}}